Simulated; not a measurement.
{"formula": "NaSrHoBr6", "space_group": "P-31c", "property": "Bader charges", "method": {"name": "r²SCAN+rVV10, with Bader's analysis of the density", "program": "our DFT code", "known_error": "In our tests on ten compounds of lanthanides with 4f in the core, our DFT code's charge on the lanthanide was 0.03 to 0.08 e higher than VASP's, and no other element's differed by more."}, "notes": ["A Bader charge is not an oxidation state: in a salt it's usually smaller, and in an alloy it also counts how the atoms share the space.", "Our own script averages the atoms' charges, and gives any maximum of the density on a bond between two like atoms of a non-metal or metalloid to those atoms.", "The remaining notes are on the crystal's structure and ground state.", "Ho is calculated as trivalent, with its 4f electrons held in the core, so their moment and levels are left out. Its PAW file is pslibrary's, regenerated with an added f projector that was set by agreement with VASP.", "The gap in r²SCAN+rVV10 is usually too narrow, but the 4f levels that are left out, above all Pr's and Tb's, can really lie inside a wide gap, and make the real one narrower still."], "values": {"mean_charges_e": {"Na": 0.89, "Sr": 1.59, "Ho": 2.03, "Br": -0.75}, "mean_basin_volumes_Å3": {"Na": 10.1, "Sr": 19.4, "Ho": 15.4, "Br": 41.7}}, "structure": {"cell": {"a": 7.382, "c": 12.635}, "sites": [["Na", "2b", 0, 0, 0], ["Sr", "2c", "1/3", "2/3", 0.25], ["Ho", "2d", "2/3", "1/3", 0.25], ["Br", "12i", 0.0266, 0.3572, 0.6238]], "relaxed_in": "r²SCAN+rVV10", "starting_structure": "a calculated one from the Alexandria database"}, "ground_state": {"method": "r²SCAN+rVV10", "program": "our DFT code", "energy_above_hull_meV_per_atom": 23, "magnetic_order_without_4f_moments": "none"}, "run_times": {"this_property": ["Our DFT code, r²SCAN+rVV10 single point with Bader charges (18 atoms, 75 k-points): 19 s on 16 vCPUs (Intel Xeon)."]}}